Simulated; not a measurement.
{"series": "Guests put into the same voids of amorphous W₄N, in which only the guest changes", "guest": "B", "host": "amorphous W₄N", "what": "One extra B atom, put in turn into each cell's roomiest void and the roomiest that lies 4.5 Å or more from that, and the lowest way that was found out of the place in which it comes to rest. That can be the site of a host atom, which it has pushed away. These are single hops, often uphill or with neighbours moving too, and not a path across the film.", "method": "Plane-wave PAW DFT in our DFT code, in neutral cells at the host's own lattice, with a Gaussian smearing of 0.1 eV and no vibrational terms. r²SCAN relaxed the atoms to about 0.025 eV/Å, and ran climbing-image elastic bands to 0.06, at the one k-point (¼, ¼, ¼) and without the program's default test that a top has only one unstable direction. Its energies are single points with a search for lower electronic states, on a shifted 2×2×2 mesh, with a smooth cutoff centred on 510 eV, and are extrapolated to no smearing. PBEsol and RPBE have the same structures, scaled to the host's volume in that functional, with no relaxation or search of their own, so a very low barrier can come out negative. They start from r²SCAN's state, or for a foreign guest from V to Ni afresh, with a moment on it.", "search": "The learned potential PET-MAD-S 1.6 let the guest fall, up to six times, to any lower state that it found within 2 Å or behind a barrier under 0.3 eV. It then pulled it in up to 16 directions until it rested in a well 2 Å or more away, and relaxed up to six of those paths. r²SCAN ran up to four of the lowest. From r²SCAN's start, another learned potential then made bands to up to 32 points around the guest, and r²SCAN ran up to three of the lowest. Where r²SCAN met a lower start, both searches proposed again from there, for up to six rounds in all. r²SCAN's lowest band from the last start that moves the guest 1.8 Å or more is given, with any that ends in a well preferred.", "definitions": "The solution energy is the cell's with the guest, less the host's and that of an atom of the guest's element. Where the host relaxed to a lower state once the guest was taken out, that state is the reference (host_settled_by_eV). The barrier is the path's top over its start, and the top over the element is the sum of those two. Any settling of the glass along the path counts in its top and end. An element's reference is its crystal, relaxed in each functional: α-rhombohedral B. A rate is (kT/h) exp(−barrier/kT), with that prefactor assumed, for a guest that is already at the start. It ignores the hop back, and so is no rate of diffusion. Neighbours lie within 0.45 Å of the sum of the two covalent radii. Charges and volumes are Bader's, and are null where the program warned of unstable basins at or beside the guest, and for Be, whose charges proved erratic. Moments are Hirshfeld's, and in a host that is otherwise no magnet a small one on the cell alone may be an artefact. atoms_near lists those within 3.6 Å of the guest, by their x, y and z from it in Å. band is at the one k-point, and gives each image's distance of the guest from its start in Å, and its energy in eV. Of the other bands, an unfinished one was usually stopped as too high, so its top is no saddle, and one to no well ends under 0.05 eV below its top. band's_warnings are the program's own codes. estimated_change_at_a_relaxed_volume_eV comes from the pressures and the bulk modulus, and isn't included in any value.", "lab_check": "This missed its check. It rests on three loose measurements of Cu's activation energy, with a mark of 25% on average. The last probably includes the energy of solution, and our mean top over the element is 58% under it. We found no value that we could use for amorphous Ta–N, Ta–Si–N, Ti–Si–N, W–N or a carbide. In 32 scored cases in metallic glasses the same barrier was on average 53% off, and too low in all. So these single hops' barriers and rates shouldn't be taken for those of long-range diffusion. No solution energy was checked.", "known_errors": "Sites differ, so in nitrides and carbides a case's mean solution energy has a standard error of about 0.24 eV (34% of its typical size), and its mean barrier one of 0.23 eV (18%). In other hosts those are 0.16 eV (26%) and 0.18 eV (16%). A missed path leaves a barrier too high, and a missed site leaves a solution energy too high and usually its barrier too low. A settling of the glass that no run exposed counts as binding, and leaves a solution energy too low. The later rounds of the search lowered the first round's top by over 0.1 eV in 161 of 791 voids. In 5% of hops the motion across the top is chiefly the host's, so the barrier of the guest's own step may differ. In 15 cases, a search twice as hard from another seed moved 90 solution energies by a mean of 0.24 eV (31% of their mean size): 22 down and 14 up by over 0.1 eV, and at worst by 2.0. It moved 88 barriers by a mean of 0.29 eV (22% of their mean size): 22 down and 24 up by over 0.1 eV, and at worst by 2.5. It moved those 15 cases' mean barriers by a mean of 0.16 eV (12% of their mean size). Going from the one k-point to the mesh moved 1309 barriers of voids and vacancies by a mean of 0.05 eV (5% of their mean size), and a 3×3×3 mesh then moved 16 voids' barriers by a mean of 0.02 eV (1% of their mean size). VASP's r²SCAN, on the same structures, differed from 23 barriers by a mean of 0.005 eV (0.5% of their mean size). The test of a top's order left 13 voids' barriers unchanged, 12 of them in metallic glasses. Three more, in trial cells of nitrides, gave no comparison, as the repeat found a lower start. No larger cell was tried.", "the_host": {"cells": "3 periodic cells with no surface, chosen from four or five for a low energy and no strong Bragg peak, though so small a cell can be partly ordered or demixed. Learned potentials quenched them from the melt (NEP89, under 1 GPa, at about 200 and 600 K/ps; PET-MAD-S 1.6 at about 1000 K/ps), with springs to keep hot anions from pairing. The learned PET-MAD-S 1.6 annealed each briefly and kept whichever of 550 or more local disturbances, swaps of unlike atoms among them, lowered it, and r²SCAN relaxed it to about zero stress. Such a glass can still settle further, and a deposited film can be more porous, less pure or crystalline.", "atoms_in_a_cell": {"N": 20, "W": 80}, "in_r²SCAN_without_spin": {"density_g_cm3": 17.42, "one_cell's_rough_bulk_modulus_GPa": 300, "states_at_the_Fermi_level_per_eV_and_atom": 0.53, "mean_Bader_charges_e": {"N": -1.56, "W": 0.39}}}, "over_the_voids": {"solution_energy_eV": {"count": 6, "mean": {"PBEsol": -0.12, "RPBE": -0.03}, "r²SCAN's_range": [-0.34, 0.23], "r²SCAN's_standard_error": 0.1, "methods'_agreement_beyond_0.05_eV": {"on_each_member's_sign": {"agree": 5, "disagree": 0, "too_close_to_tell": 1}, "on_each_pair's_order": {"agree": 11, "disagree": 1, "too_close_to_tell": 3}}}, "barrier_eV": {"count": 6, "mean": {"r²SCAN": 1.01, "PBEsol": 0.95, "RPBE": 0.91}, "r²SCAN's_range": [0.5], "r²SCAN's_standard_error": 0.14, "methods'_agreement_beyond_0.05_eV": {"on_each_member's_sign": {"agree": 6, "disagree": 0}, "on_each_pair's_order": {"agree": 13, "disagree": 0, "too_close_to_tell": 2}}}, "top_over_the_element_eV": {"count": 6, "mean": {"r²SCAN": 1.0, "PBEsol": 0.84, "RPBE": 0.88}, "r²SCAN's_range": [0.53], "r²SCAN's_standard_error": 0.18, "methods'_agreement_beyond_0.05_eV": {"on_each_member's_sign": {"agree": 6, "disagree": 0}, "on_each_pair's_order": {"agree": 11, "disagree": 2, "too_close_to_tell": 2}}}}, "voids": [{"cell": 1, "solution_energy_eV": {"PBEsol": 0.03, "RPBE": 0.14}, "barrier_eV": {"PBEsol": 1.39, "RPBE": 1.28}, "top_over_the_element_eV": {"PBEsol": 1.43, "RPBE": 1.42}, "end_over_start_eV": {"PBEsol": 0.98, "RPBE": 0.87}, "log10_of_the_hop's_rate_per_s": {"100 °C": {"r²SCAN": -5.5, "PBEsol": -5.9, "RPBE": -4.4, "spread": 1.5}, "400 °C": {"r²SCAN": 3.0, "PBEsol": 2.7, "RPBE": 3.6, "spread": 0.9}}, "in_r²SCAN": {"start's_distance_from_the_void_Å": 0.9, "at_the_start": {"neighbours": {"N": {"count": 1, "shortest_Å": 1.54, "mean_Å": 1.54}, "W": {"count": 7, "shortest_Å": 2.27, "mean_Å": 2.47}}, "charge_e": -0.07, "volume_Å³": 7.6, "moment_μB": 0.0, "atoms_near": "N -0.33 0.02 1.50; W -2.05 -0.13 -0.97; W 1.91 0.26 -1.29; W 0.11 -2.14 -0.98; W 1.78 -0.01 1.55; W -0.71 2.00 -1.30; W -0.42 -2.15 1.54; W -0.73 2.11 1.75; W -2.46 -0.10 1.60; N -1.17 -1.33 -2.34; N 0.22 3.06 0.16; W 0.01 0.15 -3.09; W 2.12 2.37 0.18; W 2.59 -2.26 0.02; W -0.28 -0.14 3.57"}, "host_atoms_displaced_over_1_Å_at_the_start": {}, "rise_in_the_cell's_pressure_on_insertion_GPa": 1.03, "estimated_change_at_a_relaxed_volume_eV": {"solution_energy": -0.02, "barrier": -0.02}, "at_the_top": {"neighbours": {"W": {"count": 6, "shortest_Å": 2.07, "mean_Å": 2.3}}, "charge_e": -0.77, "volume_Å³": 8.9, "moment_μB": 0.0}, "moving_most_across_the_top": "the guest", "at_the_end": {"neighbours": {"W": {"count": 7, "shortest_Å": 2.04, "mean_Å": 2.27}}, "charge_e": -1.12, "volume_Å³": 9.1, "moment_μB": 0.0}, "jump_Å": 3.51, "neighbours_left_behind": 6, "other_atoms_that_moved_over_1_Å": [], "band": [[0.0, 0.0], [0.6, 0.18], [0.9, 0.52], [1.4, 1.01], [2.0, 1.24], [2.3, 0.63], [2.6, 0.44], [3.0, 0.57], [3.2, 0.66], [3.4, 0.9], [3.5, 0.82]], "band's_warnings": ["neb_end_point"], "other_bands'_tops_eV": ["1.24", "1.25", "1.25", "1.31", "1.32", "1.32"], "moved_with_spin": false, "rise_in_the_cell's_pressure_from_start_to_top_GPa": 0.47}}, {"cell": 1, "solution_energy_eV": {"r²SCAN": 0.23, "PBEsol": 0.15, "RPBE": 0.18}, "barrier_eV": {"r²SCAN": 1.28, "PBEsol": 1.11, "RPBE": 1.17}, "top_over_the_element_eV": {"r²SCAN": 1.52, "PBEsol": 1.26, "RPBE": 1.35}, "end_over_start_eV": {"r²SCAN": 0.75, "RPBE": 0.71}, "log10_of_the_hop's_rate_per_s": {"100 °C": {"r²SCAN": -4.4, "PBEsol": -2.1, "RPBE": -2.8, "spread": 2.3}, "400 °C": {"r²SCAN": 3.5, "PBEsol": 4.8, "RPBE": 4.4, "spread": 1.3}}, "in_r²SCAN": {"start's_distance_from_the_void_Å": 1.0, "at_the_start": {"neighbours": {"W": {"count": 6, "shortest_Å": 2.14, "mean_Å": 2.24}}, "charge_e": -0.84, "volume_Å³": 8.8, "moment_μB": 0.0, "atoms_near": "W -0.68 -1.11 -1.70; W 0.30 -1.76 1.19; W -1.24 1.82 -0.24; W -2.15 -0.56 0.44; W 1.40 1.48 1.12; W 2.14 -0.79 -0.60; N 0.75 0.05 2.39; N 2.06 1.27 -0.80; N -0.64 1.44 -2.11; N -2.07 1.26 1.68; W -1.17 -0.23 3.04; W 0.97 2.90 -1.57"}, "host_atoms_displaced_over_1_Å_at_the_start": {}, "rise_in_the_cell's_pressure_on_insertion_GPa": 1.22, "estimated_change_at_a_relaxed_volume_eV": {"solution_energy": -0.03, "barrier": 0.0}, "at_the_top": {"neighbours": {"N": {"count": 1, "shortest_Å": 1.53, "mean_Å": 1.53}, "W": {"count": 7, "shortest_Å": 2.18, "mean_Å": 2.48}}, "charge_e": 0.06, "volume_Å³": 7.4, "moment_μB": 0.0, "atoms_near": "N 1.30 0.66 0.47; W -1.43 -1.62 -0.30; W 1.66 -1.44 0.62; W 0.17 2.32 -0.38; N -1.65 1.43 -0.92; W -1.84 1.00 1.12; W -0.73 0.34 -2.57; W 0.70 0.99 2.41; W 2.21 0.81 -1.44; W 1.42 -1.76 -1.91; W -0.36 -2.12 2.31; W 3.33 0.83 1.02"}, "moving_most_across_the_top": "the guest", "at_the_end": {"neighbours": {"N": {"count": 1, "shortest_Å": 1.62, "mean_Å": 1.62}, "W": {"count": 6, "shortest_Å": 2.16, "mean_Å": 2.33}}, "charge_e": -0.27, "volume_Å³": 7.7, "moment_μB": 0.0}, "jump_Å": 2.24, "neighbours_left_behind": 4, "other_atoms_that_moved_over_1_Å": [], "band": [[0.0, 0.0], [0.5, 0.72], [0.8, 0.75], [0.9, 0.77], [1.5, 1.19], [2.0, 1.01], [2.2, 0.86], [2.2, 0.79]], "band's_warnings": ["neb_end_point"], "other_bands'_tops_eV": ["1.19", "1.38", "1.61", "1.69", "1.44 (unfinished)"], "moved_with_spin": false, "rise_in_the_cell's_pressure_from_start_to_top_GPa": 0.02}}, {"cell": 2, "solution_energy_eV": {"r²SCAN": -0.07, "PBEsol": -0.15, "RPBE": -0.09}, "barrier_eV": {"r²SCAN": 0.82, "PBEsol": 0.69, "RPBE": 0.76}, "top_over_the_element_eV": {"r²SCAN": 0.76, "PBEsol": 0.54, "RPBE": 0.66}, "end_over_start_eV": {"r²SCAN": 0.58, "PBEsol": 0.6, "RPBE": 0.62}, "log10_of_the_hop's_rate_per_s": {"100 °C": {"r²SCAN": 1.8, "PBEsol": 3.6, "RPBE": 2.7, "spread": 1.8}, "400 °C": {"r²SCAN": 7.0, "PBEsol": 8.0, "RPBE": 7.5, "spread": 1.0}}, "host_settled_by_eV": {"r²SCAN": 0.21}, "in_r²SCAN": {"start's_distance_from_the_void_Å": 1.3, "at_the_start": {"neighbours": {"W": {"count": 6, "shortest_Å": 2.1, "mean_Å": 2.25}}, "charge_e": -1.01, "volume_Å³": 9.4, "moment_μB": 0.0, "atoms_near": "W -0.92 -1.63 -0.95; W 0.80 1.90 0.51; W 2.00 -0.45 -0.91; W -1.99 1.03 -0.19; W 1.32 -0.44 1.94; W -0.07 1.22 -2.07; N 0.32 1.28 2.47; N -1.98 0.85 1.89; W -0.45 -2.55 1.71; W -2.70 -0.96 1.57; N 1.87 0.43 -2.81; W 1.82 -2.88 0.27; N -1.86 2.28 -1.78"}, "host_atoms_displaced_over_1_Å_at_the_start": {"W": 1}, "rise_in_the_cell's_pressure_on_insertion_GPa": 1.4, "estimated_change_at_a_relaxed_volume_eV": {"solution_energy": -0.08, "barrier": 0.02}, "at_the_top": {"neighbours": {"W": {"count": 7, "shortest_Å": 2.16, "mean_Å": 2.34}}, "charge_e": -0.78, "volume_Å³": 8.6, "moment_μB": 0.0}, "moving_most_across_the_top": "the guest", "at_the_end": {"neighbours": {"N": {"count": 1, "shortest_Å": 1.55, "mean_Å": 1.55}, "W": {"count": 5, "shortest_Å": 2.18, "mean_Å": 2.21}}, "charge_e": -0.29, "volume_Å³": 7.7, "moment_μB": 0.0}, "jump_Å": 2.51, "neighbours_left_behind": 4, "other_atoms_that_moved_over_1_Å": ["N 2.6"], "band": [[0.0, 0.0], [0.6, 0.24], [1.3, 0.81], [1.5, 0.69], [1.5, 0.04], [1.5, 0.36], [1.5, 0.32], [1.5, 0.43], [1.6, 0.56], [2.2, 0.69], [2.5, 0.51]], "band's_warnings": ["neb_end_point"], "other_bands'_tops_eV": ["0.92", "1.12", "1.12 (unfinished)", "1.12 (unfinished)", "1.37 (unfinished)"], "moved_with_spin": false, "rise_in_the_cell's_pressure_from_start_to_top_GPa": -0.34}}, {"cell": 2, "solution_energy_eV": {"r²SCAN": 0.19, "RPBE": 0.09}, "barrier_eV": {"r²SCAN": 0.5, "PBEsol": 0.55, "RPBE": 0.39}, "top_over_the_element_eV": {"r²SCAN": 0.69, "PBEsol": 0.72, "RPBE": 0.48}, "end_over_start_eV": {"r²SCAN": -1.92, "PBEsol": -1.85, "RPBE": -1.83}, "log10_of_the_hop's_rate_per_s": {"100 °C": {"r²SCAN": 6.2, "PBEsol": 5.5, "RPBE": 7.7, "spread": 2.2}, "400 °C": {"r²SCAN": 9.4, "PBEsol": 9.0, "RPBE": 10.2, "spread": 1.2}}, "in_r²SCAN": {"start's_distance_from_the_void_Å": 2.6, "at_the_start": {"neighbours": {"W": {"count": 6, "shortest_Å": 2.09, "mean_Å": 2.19}}, "charge_e": -1.07, "volume_Å³": 9.3, "moment_μB": 0.0, "atoms_near": "W 1.81 -0.79 0.68; W -1.34 1.67 -0.10; W -1.63 -1.40 -0.15; W 1.40 1.68 -0.18; W -0.45 0.19 2.22; W 0.64 -1.22 -1.84; N -1.33 -0.83 -2.15; N -1.28 -1.67 1.92; N -0.22 2.31 -1.73; N 1.03 -1.34 2.52"}, "host_atoms_displaced_over_1_Å_at_the_start": {}, "rise_in_the_cell's_pressure_on_insertion_GPa": 1.99, "estimated_change_at_a_relaxed_volume_eV": {"solution_energy": -0.07, "barrier": -0.08}, "at_the_top": {"neighbours": {"W": {"count": 5, "shortest_Å": 2.06, "mean_Å": 2.27}}, "charge_e": -0.71, "volume_Å³": 10.5, "moment_μB": 0.0, "atoms_near": "W -1.80 0.90 -0.45; W 1.21 -1.70 0.22; W -0.85 -0.56 1.96; W 2.25 0.68 -0.27; W -1.65 -1.96 -0.46; N -0.73 1.59 -2.09; N 0.60 -2.12 2.18; W 0.27 -2.02 -2.38; N 2.02 1.03 -2.28; N -1.65 -1.43 -2.47; W 1.27 2.75 1.41; N -1.69 -2.38 1.63; W -1.43 2.57 1.64; W -0.20 3.30 -0.86"}, "moving_most_across_the_top": "the guest", "at_the_end": {"neighbours": {"W": {"count": 8, "shortest_Å": 2.29, "mean_Å": 2.45}}, "charge_e": -1.03, "volume_Å³": 10.6, "moment_μB": 0.0}, "jump_Å": 2.1, "neighbours_left_behind": 2, "other_atoms_that_moved_over_1_Å": ["W 1.3"], "band": [[0.0, 0.0], [0.1, 0.12], [0.2, 0.41], [0.2, 0.5], [0.2, 0.32], [0.5, 0.48], [0.9], [1.5, -0.12], [1.9, -1.48], [2.1, -1.97], [2.1, -1.94]], "band's_warnings": ["neb_end_point"], "other_bands'_tops_eV": ["1.36", "1.53 (unfinished)", "1.76 (unfinished)", "1.78 (unfinished)", "1.85 (unfinished)"], "moved_with_spin": false, "rise_in_the_cell's_pressure_from_start_to_top_GPa": 1.01}}, {"cell": 3, "solution_energy_eV": {"r²SCAN": -0.34, "PBEsol": -0.38, "RPBE": -0.27}, "barrier_eV": {"r²SCAN": 0.87, "PBEsol": 0.84, "RPBE": 0.76}, "top_over_the_element_eV": {"r²SCAN": 0.53, "PBEsol": 0.46, "RPBE": 0.49}, "end_over_start_eV": {"r²SCAN": 0.26, "PBEsol": 0.31, "RPBE": 0.24}, "log10_of_the_hop's_rate_per_s": {"100 °C": {"r²SCAN": 1.1, "PBEsol": 1.6, "RPBE": 2.6, "spread": 1.5}, "400 °C": {"r²SCAN": 6.6, "PBEsol": 6.9, "RPBE": 7.4, "spread": 0.8}}, "host_settled_by_eV": {"r²SCAN": 0.07}, "in_r²SCAN": {"start's_distance_from_the_void_Å": 2.2, "at_the_start": {"neighbours": {"W": {"count": 6, "shortest_Å": 2.11, "mean_Å": 2.33}}, "charge_e": -0.85, "volume_Å³": 9.8, "moment_μB": 0.0, "atoms_near": "W 0.96 -1.17 -1.47; W 1.33 1.71 -0.11; W -0.84 0.74 1.97; W 1.65 -0.50 1.50; W -0.46 -2.08 1.13; N -2.07 -0.99 0.76; N -2.07 0.96 -1.31; W -0.41 1.09 -2.50; W -1.33 2.71 -0.51; N -0.43 -0.87 -3.02; W -3.13 0.67 0.39"}, "host_atoms_displaced_over_1_Å_at_the_start": {}, "rise_in_the_cell's_pressure_on_insertion_GPa": 0.9, "estimated_change_at_a_relaxed_volume_eV": {"solution_energy": 0.01, "barrier": -0.01}, "at_the_top": {"neighbours": {"W": {"count": 6, "shortest_Å": 2.06, "mean_Å": 2.33}}, "charge_e": -0.92, "volume_Å³": 10.5, "moment_μB": 0.0, "atoms_near": "W 0.91 0.16 1.84; W 0.24 -0.62 -1.95; W 0.48 2.21 -0.25; W -1.21 -1.56 1.19; W 1.40 -2.06 0.16; W -1.52 1.35 1.91; N -2.71 -0.33 0.80; W 2.90 0.38 -0.30; N -1.34 -0.14 -3.15; W -1.26 1.83 -2.63; N -2.78 1.59 -1.30; W 1.93 1.21 -2.69"}, "moving_most_across_the_top": "the guest", "at_the_end": {"neighbours": {"W": {"count": 7, "shortest_Å": 2.08, "mean_Å": 2.31}}, "charge_e": -1.16, "volume_Å³": 9.8, "moment_μB": 0.0}, "jump_Å": 2.25, "neighbours_left_behind": 3, "other_atoms_that_moved_over_1_Å": [], "band": [[0.0, 0.0], [0.2, 0.23], [0.6, 0.72], [1.0, 0.9], [1.3, 0.87], [1.5, 0.69], [1.7, 0.61], [1.8, 0.63], [2.0, 0.35], [2.2, 0.24]], "other_bands'_tops_eV": ["0.90", "1.12", "1.12 (unfinished)", "1.32 (unfinished)", "1.34 (unfinished)", "1.46 (unfinished)"], "moved_with_spin": false}}, {"cell": 3, "solution_energy_eV": {"r²SCAN": -0.27, "PBEsol": -0.53, "RPBE": -0.24}, "barrier_eV": {"r²SCAN": 1.23, "PBEsol": 1.14, "RPBE": 1.13}, "top_over_the_element_eV": {"r²SCAN": 0.96, "PBEsol": 0.61}, "end_over_start_eV": {"r²SCAN": 0.84, "PBEsol": 0.74, "RPBE": 0.68}, "log10_of_the_hop's_rate_per_s": {"100 °C": {"r²SCAN": -3.8, "PBEsol": -2.6, "RPBE": -2.4, "spread": 1.4}, "400 °C": {"r²SCAN": 3.9, "PBEsol": 4.6, "RPBE": 4.7, "spread": 0.8}}, "in_r²SCAN": {"start's_distance_from_the_void_Å": 0.6, "at_the_start": {"neighbours": {"N": {"count": 1, "shortest_Å": 1.51, "mean_Å": 1.51}, "W": {"count": 7, "shortest_Å": 2.18, "mean_Å": 2.44}}, "charge_e": -0.08, "volume_Å³": 7.2, "moment_μB": 0.0, "atoms_near": "N 0.57 -1.25 -0.64; W -0.40 2.13 -0.22; W -1.27 -1.90 0.38; W -1.09 0.25 2.03; W -0.35 0.19 -2.34; N 1.99 -0.60 1.40; W 1.47 1.29 1.59; W -2.53 0.31 -0.75; W 2.19 1.04 -1.23; W 1.80 -2.46 0.57; N -2.90 -0.69 1.09; W -0.13 -3.02 -1.68; W 1.94 -1.66 -2.38; N 0.18 -0.63 3.53"}, "host_atoms_displaced_over_1_Å_at_the_start": {}, "rise_in_the_cell's_pressure_on_insertion_GPa": 0.65, "estimated_change_at_a_relaxed_volume_eV": {"solution_energy": -0.01, "barrier": 0.0}, "at_the_top": {"neighbours": {"N": {"count": 1, "shortest_Å": 1.46, "mean_Å": 1.46}, "W": {"count": 6, "shortest_Å": 2.09, "mean_Å": 2.35}}, "charge_e": 0.17, "volume_Å³": 6.5, "moment_μB": 0.0, "atoms_near": "N 1.45 0.13 -0.05; W -1.70 0.99 0.70; W -1.56 -1.14 -1.16; W -0.75 -1.67 1.41; W 1.07 2.10 0.35; N 0.20 -0.64 -2.30; W 1.34 -1.80 -0.88; N -0.04 -0.09 2.60; W 1.84 -0.58 1.86; W -0.81 2.52 -1.51; N -3.19 -0.09 -0.29; W 3.33 0.36 -0.66; W 0.27 1.88 2.89"}, "moving_most_across_the_top": "N, 2.6 Å from the guest", "at_the_end": {"neighbours": {"W": {"count": 6, "shortest_Å": 2.14, "mean_Å": 2.26}}, "charge_e": -1.01, "volume_Å³": 9.5, "moment_μB": 0.0}, "jump_Å": 3.27, "neighbours_left_behind": 6, "other_atoms_that_moved_over_1_Å": ["N 2.2"], "band": [[0.0, 0.0], [0.7, 0.43], [0.7, 0.49], [1.0, 0.66], [1.6, 1.28], [1.8, 0.93], [1.9, 0.86], [2.3, 1.18], [2.8, 1.18], [3.2, 0.87], [3.3, 0.91]], "band's_warnings": ["neb_end_point"], "other_bands'_tops_eV": ["1.92", "1.92", "2.00"], "proposed_paths_that_gave_no_band": 1, "moved_with_spin": false, "rise_in_the_cell's_pressure_from_start_to_top_GPa": 0.09}}], "run_times": ["a search for paths on the learned potential PET-MAD-S 1.6 (101 atoms): 2,867 s on 16 vCPUs (AMD EPYC).", "r²SCAN relaxations and elastic bands in our DFT code, for a guest in a void, 18 runs (101 atoms): 41 to 88 s each on one H100.", "searches for saddles and their ends with a learned potential, and not DFT, 8 runs (101 atoms): 94 to 150 s each on one shared H100.", "a search for paths on the learned potential PET-MAD-S 1.6, 4 runs (101 atoms): 1,063 to 1,505 s each on 4 vCPUs (AMD EPYC).", "searches for lower electronic states, and single points in r²SCAN, PBEsol and RPBE, in our DFT code, 8 runs (100 to 101 atoms): 30 to 96 s each on one H100.", "r²SCAN relaxation of an element's crystal in our DFT code (12 atoms): 8 s on 8 vCPUs (AMD EPYC).", "PBEsol relaxation of an element's crystal in our DFT code (12 atoms): 7 s on 8 vCPUs (AMD EPYC).", "RPBE relaxation of an element's crystal in our DFT code (12 atoms): 7 s on 8 vCPUs (AMD EPYC).", "searches for lower electronic states, and single points in r²SCAN, PBEsol and RPBE, in our DFT code, 3 runs (100 atoms): 28 to 32 s each on one H200."]}